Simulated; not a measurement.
{"series": "The ions of MoCpₙ(OH), in the gas", "what_changes": "the number of Cp ligands, n", "about": "These values are gathered from the members' own records, and the series may have further members that aren't given here. A pair of members is compared in the methods that have both. The methods disagree on it if two put it in opposite orders, each by more than any stated margin, and it's otherwise too close to tell if one is within that margin. Signs are counted likewise. A percentage is null where the mean size is within the margin. Agreement between methods doesn't show that they're right.", "quantities": [{"quantity": "the vertical ionisation energy, in eV", "methods_and_checks": ["Single points in PySCF, in a triple-zeta basis with diffuse functions (quadruple zeta for CCSD(T)), on ωB97X-D3(BJ) structures, with a shared spin–orbit shift and, unless the value is vertical, zero-point energy. A member may never have been made. The check that follows covers only the members that are marked as within it. On 24 measured vertical ionisation energies of transition metals' compounds (d⁰ and d¹⁰ halides and oxides, metallocenes and two carbonyls), ωB97M-V is off by a mean of 0.22 eV (2.3%), which passes the limit of 5% that was set beforehand, as do its trends."], "members": [{"member": "Mo(OH)", "ωB97M-V": 7.48, "PBE0-D3(BJ)": 7.66, "r²SCAN-D4": 7.85, "B2GP-PLYP-D3(BJ)": 7.53, "CCSD(T)": 7.65}, {"member": "MoCp(OH)", "ωB97M-V": 6.34, "PBE0-D3(BJ)": 6.23, "r²SCAN-D4": 6.21, "B2GP-PLYP-D3(BJ)": 6.32, "CCSD(T)": 6.35}, {"member": "MoCp2(OH)", "ωB97M-V": 5.74, "PBE0-D3(BJ)": 5.75, "r²SCAN-D4": 5.71, "B2GP-PLYP-D3(BJ)": 5.57}], "agreement": {"margin": 0.05, "all methods": {"on_each_member's_sign": {"agree": 3, "disagree": 0}, "on_each_pair's_order": {"agree": 3, "disagree": 0}}, "PBE0-D3(BJ) against ωB97M-V": {"on_each_member's_sign": {"agree": 3, "disagree": 0}, "on_each_pair's_order": {"agree": 3, "disagree": 0}, "mean_difference": 0.0267, "mean_absolute_difference_as_percent_of_the_mean_size": 1.5, "mean_absolute_difference_in_changes_between_members_as_percent_of_their_mean_size": 16.7}, "r²SCAN-D4 against ωB97M-V": {"on_each_member's_sign": {"agree": 3, "disagree": 0}, "on_each_pair's_order": {"agree": 3, "disagree": 0}, "mean_difference": 0.07, "mean_absolute_difference_as_percent_of_the_mean_size": 2.7, "mean_absolute_difference_in_changes_between_members_as_percent_of_their_mean_size": 28.7}, "B2GP-PLYP-D3(BJ) against ωB97M-V": {"on_each_member's_sign": {"agree": 3, "disagree": 0}, "on_each_pair's_order": {"agree": 3, "disagree": 0}, "mean_difference": -0.0467, "mean_absolute_difference_as_percent_of_the_mean_size": 1.2, "mean_absolute_difference_in_changes_between_members_as_percent_of_their_mean_size": 12.6}, "CCSD(T) against ωB97M-V": {"on_each_member's_sign": {"agree": 2, "disagree": 0}, "on_each_pair's_order": {"agree": 1, "disagree": 0}, "mean_difference": 0.09, "mean_absolute_difference_as_percent_of_the_mean_size": 1.3, "mean_absolute_difference_in_changes_between_members_as_percent_of_their_mean_size": 14.0}}}, {"quantity": "the adiabatic ionisation energy, in eV", "methods_and_checks": ["Single points in PySCF, in a triple-zeta basis with diffuse functions (quadruple zeta for CCSD(T)), on ωB97X-D3(BJ) structures, with a shared spin–orbit shift and, unless the value is vertical, zero-point energy. A member may never have been made. Each ion has the lowest form that any start reached. Other isomers weren't searched for, and may lie lower. The check that follows covers only the members that are marked as within it. On 23 measured adiabatic ionisation energies of transition metals' compounds (small oxides, carbonyls, Cp compounds and three monofluorides), ωB97M-V is off by a mean of 0.22 eV (2.9%), which passes the limit of 5% that was set beforehand, as do its trends."], "members": [{"member": "Mo(OH)", "ωB97M-V": 7.39, "PBE0-D3(BJ)": 7.57, "r²SCAN-D4": 7.76, "B2GP-PLYP-D3(BJ)": 7.46, "CCSD(T)": 7.58}, {"member": "MoCp(OH)", "ωB97M-V": 6.19, "PBE0-D3(BJ)": 6.07, "r²SCAN-D4": 6.05, "B2GP-PLYP-D3(BJ)": 6.15, "CCSD(T)": 6.18}, {"member": "MoCp2(OH)", "ωB97M-V": 5.62, "PBE0-D3(BJ)": 5.61, "r²SCAN-D4": 5.61, "B2GP-PLYP-D3(BJ)": 5.45}], "agreement": {"margin": 0.05, "all methods": {"on_each_member's_sign": {"agree": 3, "disagree": 0}, "on_each_pair's_order": {"agree": 3, "disagree": 0}}, "PBE0-D3(BJ) against ωB97M-V": {"on_each_member's_sign": {"agree": 3, "disagree": 0}, "on_each_pair's_order": {"agree": 3, "disagree": 0}, "mean_difference": 0.0167, "mean_absolute_difference_as_percent_of_the_mean_size": 1.6, "mean_absolute_difference_in_changes_between_members_as_percent_of_their_mean_size": 16.9}, "r²SCAN-D4 against ωB97M-V": {"on_each_member's_sign": {"agree": 3, "disagree": 0}, "on_each_pair's_order": {"agree": 3, "disagree": 0}, "mean_difference": 0.0733, "mean_absolute_difference_as_percent_of_the_mean_size": 2.7, "mean_absolute_difference_in_changes_between_members_as_percent_of_their_mean_size": 28.8}, "B2GP-PLYP-D3(BJ) against ωB97M-V": {"on_each_member's_sign": {"agree": 3, "disagree": 0}, "on_each_pair's_order": {"agree": 3, "disagree": 0}, "mean_difference": -0.0467, "mean_absolute_difference_as_percent_of_the_mean_size": 1.5, "mean_absolute_difference_in_changes_between_members_as_percent_of_their_mean_size": 13.6}, "CCSD(T) against ωB97M-V": {"on_each_member's_sign": {"agree": 2, "disagree": 0}, "on_each_pair's_order": {"agree": 1, "disagree": 0}, "mean_difference": 0.09, "mean_absolute_difference_as_percent_of_the_mean_size": 1.5, "mean_absolute_difference_in_changes_between_members_as_percent_of_their_mean_size": 16.7}}}, {"quantity": "the adiabatic electron affinity, in eV", "methods_and_checks": ["Single points in PySCF, in a triple-zeta basis with diffuse functions (quadruple zeta for CCSD(T)), on ωB97X-D3(BJ) structures, with a shared spin–orbit shift and, unless the value is vertical, zero-point energy. A member may never have been made. Each ion has the lowest form that any start reached. Other isomers weren't searched for, and may lie lower. The check that follows covers only the members that are marked as within it. On 36 measured adiabatic electron affinities of transition metals' compounds (mostly oxides and carbonyls, with only two halides), ωB97M-V is off by a mean of 0.20 eV (9.8%), which passes the limit of 12% that was set beforehand, as do its trends."], "members": [{"member": "Mo(OH)", "ωB97M-V": 0.74, "PBE0-D3(BJ)": 0.5, "r²SCAN-D4": 0.49, "B2GP-PLYP-D3(BJ)": 0.64, "CCSD(T)": 0.8}, {"member": "MoCp(OH)", "note": "In the reference determinant of B2GP-PLYP-D3(BJ), MoCp(OH)⁻ is a mixture of spins (⟨S²⟩ is 1.63, against 0.75 for a pure doublet), which makes B2GP-PLYP-D3(BJ) less sure. In B2GP-PLYP-D3(BJ), MoCp(OH)⁻ slid away from the electronic state that it started in.", "ωB97M-V": 0.32, "PBE0-D3(BJ)": 0.19, "r²SCAN-D4": 0.26, "B2GP-PLYP-D3(BJ)": -0.08, "CCSD(T)": 0.49}, {"member": "MoCp2(OH)", "ωB97M-V": 0.67, "PBE0-D3(BJ)": 0.69, "r²SCAN-D4": 0.7, "B2GP-PLYP-D3(BJ)": 0.87}], "agreement": {"margin": 0.05, "all methods": {"on_each_member's_sign": {"agree": 2, "disagree": 1}, "on_each_pair's_order": {"agree": 2, "disagree": 1}}, "PBE0-D3(BJ) against ωB97M-V": {"on_each_member's_sign": {"agree": 3, "disagree": 0}, "on_each_pair's_order": {"agree": 2, "disagree": 1}, "mean_difference": -0.117, "mean_absolute_difference_as_percent_of_the_mean_size": 22.5, "mean_absolute_difference_in_changes_between_members_as_percent_of_their_mean_size": 61.9}, "r²SCAN-D4 against ωB97M-V": {"on_each_member's_sign": {"agree": 3, "disagree": 0}, "on_each_pair's_order": {"agree": 2, "disagree": 1}, "mean_difference": -0.0933, "mean_absolute_difference_as_percent_of_the_mean_size": 19.7, "mean_absolute_difference_in_changes_between_members_as_percent_of_their_mean_size": 66.7}, "B2GP-PLYP-D3(BJ) against ωB97M-V": {"on_each_member's_sign": {"agree": 2, "disagree": 1}, "on_each_pair's_order": {"agree": 2, "disagree": 1}, "mean_difference": -0.1, "mean_absolute_difference_as_percent_of_the_mean_size": 40.5, "mean_absolute_difference_in_changes_between_members_as_percent_of_their_mean_size": 142.9}, "CCSD(T) against ωB97M-V": {"on_each_member's_sign": {"agree": 2, "disagree": 0}, "on_each_pair's_order": {"agree": 1, "disagree": 0}, "mean_difference": 0.115, "mean_absolute_difference_as_percent_of_the_mean_size": 21.7, "mean_absolute_difference_in_changes_between_members_as_percent_of_their_mean_size": 26.2}}}, {"quantity": "the peak of the total cross section for ionisation by electrons, in Å²", "methods_and_checks": ["The binary-encounter-Bethe (BEB) model, on PySCF's Hartree–Fock orbitals with its threshold moved to DFT's ionisation energy, or on G₀W₀'s levels from ωB97X-D3(BJ). Both have core potentials beyond Ne. On 1 measured peak cross section of a transition metal's compound, BEB on Hartree–Fock's levels is off by 0.30 Å² (2.0%), but that is too few to judge."], "members": [{"member": "Mo(OH)", "BEB on Hartree–Fock's levels": 7.44, "BEB on G₀W₀'s levels": 9.04}, {"member": "MoCp(OH)", "BEB on Hartree–Fock's levels": 18.2, "BEB on G₀W₀'s levels": 21.5}, {"member": "MoCp2(OH)", "BEB on Hartree–Fock's levels": 28.8, "BEB on G₀W₀'s levels": 34.0}], "agreement": {"BEB on G₀W₀'s levels against BEB on Hartree–Fock's levels": {"on_each_member's_sign": {"agree": 3, "disagree": 0}, "on_each_pair's_order": {"agree": 3, "disagree": 0}, "mean_difference": 3.37, "mean_absolute_difference_as_percent_of_the_mean_size": 18.6, "mean_absolute_difference_in_changes_between_members_as_percent_of_their_mean_size": 16.9}}}, {"quantity": "the mean static electronic polarisability, in Å³", "methods_and_checks": ["ωB97M-V without its VV10 term, in PySCF, with all electrons in x2c-TZVPPall and diffuse functions. The polarisability is the electronic part alone, from the dipole in small static fields. The check that follows covers only the members that are marked as within it. On 16 measured polarisabilities (of hydrides, halides, three metallocenes and OsO4), ωB97M-V is off by a mean of 0.31 Å³ (3.6%), which passes the limit of 6% that was set beforehand, as do its trends."], "members": [{"member": "Mo(OH)", "ωB97M-V": 10.0}, {"member": "MoCp(OH)", "ωB97M-V": 14.1}, {"member": "MoCp2(OH)", "ωB97M-V": 21.1}]}]}